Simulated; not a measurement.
{"formula": "Sn3S", "space_group": "Pmm2", "property": "band gap", "method": {"name": "HSE06, without phonons or spin–orbit coupling, but for the values that name the coupling", "program": "dft", "known_error": "In our tests HSE06 closed several narrow gaps, of up to 0.3 eV, and an optical one of 0.75 eV. A zero can also be false where the real crystal has a lower symmetry."}, "notes": ["The calculation keeps the crystal's symmetry, so it could miss a gap that needs orbitals or charges to order, or atoms to pair."], "values": {"band_gap_eV": 0.0, "band_gap_with_spin_orbit_eV": 0.0}, "structure": {"cell": {"a": 4.168, "b": 5.879, "c": 4.324}, "sites": [["Sn", "1a", 0, 0, 0], ["Sn", "1b", 0, 0.5, 0.111], ["Sn", "1c", 0.5, 0, 0.5132], ["S", "1d", 0.5, 0.5, 0.4954]], "relaxed_in": "r²SCAN+rVV10", "starting_structure": "a calculated one from the Alexandria database"}, "ground_state": {"method": "r²SCAN+rVV10", "program": "dft", "energy_above_hull_meV_per_atom": 107, "band_gap_eV": 0.0, "band_gap_with_spin_orbit_eV": 0.0, "magnetic_order": "none"}, "notes_on_the_results": {"notes": ["When HSE06 is made self-consistent with spin–orbit coupling, there is still no gap."]}, "run_times": {"this_property": ["HSE06 single point with band energies (4 atoms, 245 k-points, bands at 8 k-points): 99 s on 16 vCPUs (AMD EPYC).", "r²SCAN+SOC single point with band energies (4 atoms, 240 k-points, with a search for the band edges over many further k-points): 12 s on 16 vCPUs (AMD EPYC).", "HSE06+SOC single point with band energies (4 atoms, 245 k-points, bands at 5 k-points): 6.2 min on 16 vCPUs (AMD EPYC).", "r²SCAN single point, 2 runs (4 atoms): 7 s (96 k-points) and 27 s (1,936 k-points) on 4 vCPUs (AMD EPYC).", "r²SCAN single point with band energies (4 atoms, 420 k-points, bands at 354 k-points): 27 s on 4 vCPUs (AMD EPYC).", "Together these used 2.2 vCPU-hours."]}}